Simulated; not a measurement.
{"formula": "SnV2O6", "space_group": "C2/m", "property": "infrared spectrum", "method": {"name": "r²SCAN+U (U = 1 eV on V), from the harmonic vibrations at Γ and the Born charges, with those charges from Berry phases, and with the electronic permittivity in HSE06", "program": "dft", "known_error": "In our tests of r²SCAN on 200 measured infrared and Raman lines of 41 crystals, half of the frequencies were within 1.6% and nine in ten within 7%, soft ones worst, but no intensity was compared with a measurement; none of those tests was on a magnet or was in r²SCAN+U."}, "notes": ["By symmetry, the optical modes are 12A + 12B, seen in both Raman and infrared spectra.", "Only a few kinds of bond are examined in naming a mode's motion, so it may also stretch others.", "The lines are at their harmonic, transverse frequencies. Stability away from Γ wasn't calculated. Intensities are areas, averaged over directions and for a mole of the formula as it's written. A relative one has the largest as 100. Brackets give the direction of the field that is absorbed. Only the main shares of the kinetic energy are given.", "HSE06, or a U, can also open a gap in a crystal that is really a metal, and an insulator's response then doesn't apply to it.", "The remaining notes are on the crystal's structure and ground state.", "Without a U, r²SCAN can turn an insulating oxide or halide with moments into a metal.", "r²SCAN can give a metal moments that are too large, or that the real one lacks, and can choose the wrong order."], "caution": "Some of these results are doubtful; see the notes after them.", "values": {"infrared_active_lines": 24, "strongest_line_cm-1": 603, "its_intensity_km_per_mol": 4006, "total_intensity_km_per_mol": 15114, "highest_polar_longitudinal_frequency_cm-1": 933, "lines": [{"frequency_cm-1": 129, "symmetry": "A (∥ b)", "relative_intensity": 0, "raman_active": true, "kinetic_energy": "Sn 55%, V 34%"}, {"frequency_cm-1": 175, "symmetry": "B (⊥ b)", "relative_intensity": 10, "raman_active": true, "kinetic_energy": "Sn 43%, O 43%"}, {"frequency_cm-1": 196, "symmetry": "B (⊥ b)", "relative_intensity": 0, "raman_active": true, "kinetic_energy": "V 87%"}, {"frequency_cm-1": 203, "symmetry": "A (∥ b)", "relative_intensity": 1, "raman_active": true, "kinetic_energy": "V 58%, O 42%"}, {"frequency_cm-1": 245, "symmetry": "B (⊥ b)", "relative_intensity": 21, "raman_active": true, "kinetic_energy": "O 50%, Sn 43%"}, {"frequency_cm-1": 254, "symmetry": "B (⊥ b)", "relative_intensity": 9, "raman_active": true, "kinetic_energy": "O 86%"}, {"frequency_cm-1": 257, "symmetry": "A (∥ b)", "relative_intensity": 0, "raman_active": true, "kinetic_energy": "O 80%, V 20%"}, {"frequency_cm-1": 285, "symmetry": "A (∥ b)", "relative_intensity": 19, "raman_active": true, "kinetic_energy": "O 73%, V 27%"}, {"frequency_cm-1": 293, "symmetry": "A (∥ b)", "relative_intensity": 25, "raman_active": true, "kinetic_energy": "O 72%, V 27%"}, {"frequency_cm-1": 301, "symmetry": "B (⊥ b)", "relative_intensity": 13, "raman_active": true, "kinetic_energy": "O 92%"}, {"frequency_cm-1": 339, "symmetry": "A (∥ b)", "relative_intensity": 0, "raman_active": true, "kinetic_energy": "O 69%, V 31%"}, {"frequency_cm-1": 340, "symmetry": "B (⊥ b)", "relative_intensity": 21, "raman_active": true, "kinetic_energy": "O 48%, V 42%"}, {"frequency_cm-1": 361, "symmetry": "B (⊥ b)", "relative_intensity": 6, "raman_active": true, "kinetic_energy": "O 84%"}, {"frequency_cm-1": 380, "symmetry": "B (⊥ b)", "relative_intensity": 23, "raman_active": true, "kinetic_energy": "O 52%, V 41%"}, {"frequency_cm-1": 400, "symmetry": "A (∥ b)", "relative_intensity": 29, "raman_active": true, "kinetic_energy": "O 92%"}, {"frequency_cm-1": 443, "symmetry": "B (⊥ b)", "relative_intensity": 25, "raman_active": true, "kinetic_energy": "O 90%", "motion": "stretches V–O"}, {"frequency_cm-1": 454, "symmetry": "A (∥ b)", "relative_intensity": 8, "raman_active": true, "kinetic_energy": "O 61%, V 39%"}, {"frequency_cm-1": 488, "symmetry": "A (∥ b)", "relative_intensity": 0, "raman_active": true, "kinetic_energy": "O 96%"}, {"frequency_cm-1": 558, "symmetry": "B (⊥ b)", "relative_intensity": 9, "raman_active": true, "kinetic_energy": "O 99%", "motion": "stretches V–O"}, {"frequency_cm-1": 603, "symmetry": "A (∥ b)", "relative_intensity": 100, "raman_active": true, "kinetic_energy": "O 89%", "motion": "stretches V–O"}, {"frequency_cm-1": 626, "symmetry": "A (∥ b)", "relative_intensity": 13, "raman_active": true, "kinetic_energy": "O 89%", "motion": "stretches V–O"}, {"frequency_cm-1": 669, "symmetry": "B (⊥ b)", "relative_intensity": 44, "raman_active": true, "kinetic_energy": "O 90%", "motion": "stretches V–O"}, {"frequency_cm-1": 735, "symmetry": "B (⊥ b)", "relative_intensity": 0, "raman_active": true, "kinetic_energy": "O 95%", "motion": "stretches V–O"}, {"frequency_cm-1": 735, "symmetry": "A (∥ b)", "relative_intensity": 0, "raman_active": true, "kinetic_energy": "O 96%", "motion": "stretches V–O"}]}, "structure": {"cell": {"a": 9.637, "b": 3.471, "c": 6.721, "beta": 116.88}, "sites": [["Sn", "2a", 0, 0, 0], ["V", "4i", 0.1663, 0, 0.6128], ["O", "4i", 0.0211, 0, 0.7076], ["O", "4i", 0.3024, 0, 0.4269], ["O", "4i", 0.3529, 0, 0.8893]], "relaxed_in": "r²SCAN", "starting_structure": "a calculated one from the Alexandria database"}, "ground_state": {"method": "r²SCAN", "program": "dft", "energy_above_hull_meV_per_atom": 88, "magnetic_order": "ferromagnetic", "kind_of_order_is_decided_in_this_method": false}, "notes_on_the_results": {"notes": ["In r²SCAN the gap is under 0.3 eV, so the crystal was relaxed again in r²SCAN+U, with a U of 1 eV on V. These results are for that crystal, and the structure that is given is the one from which it began. The new cell is 0.4% larger, with the space group C2, and its gap on the k-mesh is 0.42 eV. Any axes, sites and symmetries in these results are that group's. In our tests HSE06's electronic permittivity was 5% below the measured one in MnO, and 7 to 25% below PBEsol+U's in four oxides.", "The Born charges, as means over directions and each element's atoms, are 4.91 for Sn, 5.64 for V and −2.70 for O. A line's dipole needn't follow from the mean Born charges, since their principal values run from 3.99 to 7.31 for V and from −6.21 to −1.08 for O.", "The crystal has no gap in r²SCAN, and a separate run found one of 1.60 eV in HSE06. That gap is from a start with the d or f orbitals filled another way, which ends 55 meV per atom below the usual start, with no atom moved. That gap is without spin–orbit coupling, which could narrow or close it. A run from such a start needn't keep the magnetic order.", "The remaining notes are on the crystal's structure and ground state.", "The magnetic order is undecided, since the lowest states are too close to rank with confidence."]}, "run_times": {"this_property": ["r²SCAN+U single point, 8 runs (9 atoms, spin-polarised): from 9 s (54 k-points, light settings) to 33 s (108 k-points) on 4 vCPUs (AMD EPYC), summing to 2.1 min.", "r²SCAN+U single point (9 atoms, 432 k-points, spin-polarised): 12 s on 16 vCPUs (AMD EPYC).", "r²SCAN+U search for the lowest filling of the orbitals, 3 runs (9 atoms, 30 k-points, spin-polarised, light settings): 10 to 95 s each on 4 vCPUs (AMD EPYC), summing to 2.8 min.", "r²SCAN+U relaxation, 4 runs (9 atoms, spin-polarised): from 11 s (200 k-points, 2 steps) to 31 s (432 k-points, 8 steps) on 16 vCPUs (AMD EPYC), summing to 76 s.", "r²SCAN+U single point with band energies, 2 runs (9 atoms, 432 k-points, spin-polarised): 11 s (bands at 20 k-points) and 25 s (bands at 349 k-points) on 16 vCPUs (AMD EPYC).", "r²SCAN+U finite-difference Γ-point phonons with their ground state (9 atoms, 432 k-points, spin-polarised): 9.2 min on 16 vCPUs (AMD EPYC).", "r²SCAN+U single point with Berry-phase polarisation, 28 runs (9 atoms, 11×11×11 k-mesh, spin-polarised): 30 to 78 s each on 16 vCPUs (AMD EPYC), summing to 28 min.", "HSE06 single point (9 atoms, 100 k-points, spin-polarised): 4.6 min on 16 vCPUs (AMD EPYC).", "HSE06 DFPT permittivity and Born charges with their ground state (9 atoms, 100 k-points, further k-points of its own for the field's response, spin-polarised): 2.7 min on 32 vCPUs (AMD EPYC).", "Together these used 13 vCPU-hours."]}}